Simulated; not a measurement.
{"formula": "Ca3Mg2Al9", "space_group": "Immm", "property": "relaxed structure and formation energy", "method": {"name": "r²SCAN", "program": "dft", "known_error": "On alloys and other crystals with few anions or none in our tests, it missed measured formation enthalpies by 0.05 eV per atom and volumes by 1.5% on average. Its competing phases and elements may have used one too. Put on one zero, their energies agreed within 0.13 meV per atom in nine of ten, but about one magnetic run in fifty ended in another state."}, "notes": ["A learned potential took the relaxation's first steps, and DFT finished it. No distortion of lower symmetry was looked for, except any that an order of spins or orbitals brings, so the crystal may be unstable against one.", "The hull is built from a list of measured and predicted phases of these elements, in the same method. Most of those were relaxed by a learned potential and then loosely by DFT, which in a few left the potential's cell as it was.", "The states at the Fermi level are averaged over about 0.1 eV.", "A label such as Ca1 counts that element's sites, in the structure's order.", "The formation energy is relative to fcc Ca, hcp Mg and fcc Al.", "Our list of phases has no other structure of this formula, so none was compared."], "structure": {"cell": {"a": 4.485, "b": 9.906, "c": 13.411}, "sites": [["Ca", "2a", 0, 0, 0], ["Ca", "4i", 0, 0, 0.2986], ["Mg", "4h", 0, 0.1881, 0.5], ["Al", "2d", 0.5, 0, 0.5], ["Al", "8l", 0, 0.2795, 0.1446], ["Al", "8l", 0, 0.3665, 0.3385]], "relaxed_in": "r²SCAN", "before_relaxation": {"source": "a calculated one from the Alexandria database", "space_group": "Immm", "cell": {"a": 4.51, "b": 9.923, "c": 13.435}, "sites": [["Ca", "2a", 0, 0, 0], ["Ca", "4i", 0, 0, 0.2977], ["Mg", "4h", 0, 0.1877, 0.5], ["Al", "2d", 0.5, 0, 0.5], ["Al", "8l", 0, 0.2797, 0.1433], ["Al", "8l", 0, 0.3662, 0.3386]]}}, "values": {"formation_energy_eV_per_atom": -0.214, "energy_above_hull_meV_per_atom": 24, "cohesive_energy_eV_per_atom": 3.21, "band_gap_eV": 0.0, "states_at_fermi_level_per_eV_per_atom": 0.37, "unenhanced_sommerfeld_coefficient_mJ_per_K2_per_mol_of_atoms": 0.87, "density_g_per_cm3": 2.29, "volume_Å3_per_atom": 21.28, "magnetic_order": "none", "dimensions_of_bonding": 3, "is_polar": false, "nearest_neighbours_Å": {"Al–Al": 2.65, "Mg–Al": 2.8, "Ca–Al": 3.19}, "neighbours": {"Ca1": "12 Al (4 at 3.38 and 8 at 3.39 Å) and 4 Mg at 3.82 Å", "Ca2": "14 Al at 3.19 to 3.67 Å and 2 Mg at 3.28 Å", "Mg": "8 Al (2 at 2.80, 2 at 2.92 and 4 at 2.98 Å), 4 Ca (2 at 3.28 and 2 at 3.82 Å) and 1 Mg at 3.73 Å", "Al1": "4 Mg at 2.92 Å, 4 Al at 2.92 Å and 4 Ca at 3.51 Å [cuboctahedron]", "Al2": "4 Al (2 at 2.68, 1 at 2.74 and 1 at 2.92 Å), 2 Mg at 2.98 Å and 4 Ca (2 at 3.22, 1 at 3.38 and 1 at 3.45 Å)", "Al3": "4 Al (1 at 2.65, 2 at 2.68 and 1 at 2.74 Å), 1 Mg at 2.80 Å and 5 Ca (2 at 3.19, 2 at 3.39 and 1 at 3.67 Å)"}, "lowest_mixture_of_other_formulas": [{"formula": "CaAl2", "space_group": "Fd-3m", "share_of_atoms": 0.643, "formation_energy_eV_per_atom": -0.363, "structure_is_from": "the Materials Project"}, {"formula": "MgAl2", "space_group": "P6_3/mmc", "share_of_atoms": 0.268, "formation_energy_eV_per_atom": -0.012, "structure_is_from": "the Materials Project"}, {"formula": "Mg3Al2", "space_group": "P4_132", "share_of_atoms": 0.089, "formation_energy_eV_per_atom": -0.018, "structure_is_from": "OQMD"}], "energy_above_that_mixture_meV_per_atom": 24}, "notes_on_the_results": {"notes": ["The relaxed crystal is itself among the listed phases, one from Alexandria.", "No moments survive from a start with parallel spins."]}, "run_times": {"relaxation_and_ground_state": ["The learned potential PET-MAD, first guess at the structure, which DFT may not use (14 atoms): 10 s on 4 vCPUs (Intel Xeon).", "r²SCAN single point, 2 runs (14 atoms): 13 s (135 k-points, light settings) and 19 s (45 k-points, spin-polarised) on 4 vCPUs (AMD EPYC).", "r²SCAN single point, 2 runs (14 atoms): 8 s (288 k-points) and 11 s (135 k-points, spin-polarised, light settings) on 16 vCPUs (AMD EPYC).", "r²SCAN relaxation (14 atoms, 135 k-points, 4 steps): 9 s on 16 vCPUs (AMD EPYC).", "r²SCAN single point with band energies (14 atoms, 160 k-points, bands at 148 k-points): 15 s on 16 vCPUs (AMD EPYC).", "Together these used 14 vCPU-minutes."]}}